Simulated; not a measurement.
{"formula": "Ti8NiCu3", "space_group": "P4/mmm", "property": "electric field gradients and quadrupole couplings", "method": {"name": "r²SCAN", "program": "our DFT code", "known_error": "In our tests on 74 crystals, none a known magnet or with a U, 83 quadrupole couplings lay typically 10% from the measured ones, but small ones can be far off, and in four salts with nearly degenerate d orbitals Fe's Mössbauer splittings were mostly 1.6 to 3 times too large."}, "notes": ["The gradients are for atoms at rest. Vzz is the tensor's principal value of largest size. A coupling is the size of eQVzz/h, for the isotope's tabulated quadrupole moment Q (Stone, IAEA, INDC(NDS)-0833, 2021). A site's number counts its element's sites in the structure's order.", "The gradient at Ni is less sure than the known error says. In our repeats of gradients over 0.3 × 10²¹ V/m² that passed our other checks, our DFT code's and VASP's sizes differed by over a quarter at 17 of 48 sites of Ni and 12 of 44 of Ir, against 4% of all others.", "The gradients are those of the magnetic state, whose order, uneven filling of the orbitals or slight distortion can give a site a gradient or an asymmetry that the structure's symmetry forbids. Where it makes a site's atoms differ, the largest is given. An NQR line leaves out the hyperfine field of that order, which would split it."], "caution": "Some of these results are doubtful; see the notes after them.", "structure": {"cell": {"a": 2.94, "c": 20.867}, "sites": [["Ti", "2g", 0, 0, 0.1641], ["Ti", "2g", 0, 0, 0.3279], ["Ti", "2h", 0.5, 0.5, 0.0746], ["Ti", "2h", 0.5, 0.5, 0.4181], ["Ni", "1a", 0, 0, 0], ["Cu", "1b", 0, 0, 0.5], ["Cu", "2h", 0.5, 0.5, 0.2459]], "relaxed_in": "r²SCAN", "starting_structure": "a calculated one from the Materials Project"}, "values": {"sites": {"Ti1": {"Vzz_1e21_V_per_m2": 0.72, "asymmetry": 0.0, "isotope": "49Ti", "quadrupole_coupling_size_MHz": 4.28, "highest_NQR_line_MHz": 0.918}, "Ti2": {"Vzz_1e21_V_per_m2": -0.26, "asymmetry": 0.0, "isotope": "49Ti", "quadrupole_coupling_size_MHz": 1.55, "highest_NQR_line_MHz": 0.333}, "Ti3": {"Vzz_1e21_V_per_m2": 0.4, "asymmetry": 0.0, "isotope": "49Ti", "quadrupole_coupling_size_MHz": 2.42, "highest_NQR_line_MHz": 0.518}, "Ti4": {"Vzz_1e21_V_per_m2": -0.11, "asymmetry": 0.0, "isotope": "49Ti", "quadrupole_coupling_size_MHz": 0.632, "highest_NQR_line_MHz": 0.135}, "Ni": {"Vzz_1e21_V_per_m2": -1.47, "asymmetry": 0.0, "isotope": "61Ni", "quadrupole_coupling_size_MHz": 5.77, "highest_NQR_line_MHz": 2.89}, "Cu1": {"Vzz_1e21_V_per_m2": -4.15, "asymmetry": 0.0, "Vzz_axis": "along c", "isotope": "63Cu", "quadrupole_coupling_size_MHz": 22.1, "highest_NQR_line_MHz": 11.0}, "Cu2": {"Vzz_1e21_V_per_m2": -4.01, "asymmetry": 0.0, "Vzz_axis": "along c", "isotope": "63Cu", "quadrupole_coupling_size_MHz": 21.3, "highest_NQR_line_MHz": 10.7}}}, "ground_state": {"method": "r²SCAN", "program": "our DFT code", "energy_above_hull_meV_per_atom": 1, "magnetic_order": "antiferromagnetic", "kind_of_order_is_decided_in_this_method": false}, "notes_on_the_results": {"notes": ["By Löwdin's projections, Cu1's d orbitals hold 9.67 electrons, and dxy + dx²−y² − (dxz + dyz)/2 − dz² is −0.02, with z along the axis of Vzz; Cu2's d orbitals hold 9.67 electrons, and dxy + dx²−y² − (dxz + dyz)/2 − dz² is −0.02, with z along the axis of Vzz. These counts move charge from anions to cations, so they compare only between sites with like neighbours, and to about 0.03 electron. A positive imbalance makes Vzz more positive, but uneven p orbitals, which aren't counted, often outweigh it.", "At Ti1, Ti2, Ti3, Ti4 and Ni, a coarser mesh of k-points may change the gradient by up to a quarter, or by 0.04 × 10²¹ V/m² where it is small.", "The remaining notes are on the crystal's structure and ground state.", "The magnetic order is undecided, since the lowest states are too close to rank with confidence. Only some starts reach its moments, and DFT often gives such a metal moments that the real one lacks, so this one's may not be real."]}, "run_times": {"this_property": ["Our DFT code, r²SCAN single point with electric field gradients, 2 runs (24 atoms, spin-polarised): 69 s (288 k-points) and 2.0 min (512 k-points) on 16 vCPUs (AMD EPYC).", "Our DFT code, r²SCAN single point (24 atoms, 288 k-points, spin-polarised): 91 s on 16 vCPUs (AMD EPYC).", "Together these used 74 vCPU-minutes."]}}